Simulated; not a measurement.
{"formula": "Mg2SnGeP4", "space_group": "I-4", "property": "core-level binding energy in X-ray photoemission", "of": {"line": "Sn 3d5/2"}, "method": {"name": "HSE06 without the valence electrons' spin–orbit coupling, with a core electron taken out of one atom in a supercell of 64 atoms, and the valence electrons relaxed (ΔSCF)", "program": "dft", "known_error": "In our tests without moments, this calculation in HSE06 put 15 measured lines of elements past Ti too low by 0.4 to 2.8 eV, so only differences between one element's crystals should be set against measurements."}, "notes": ["The hole leaves the supercell charged. The DFT code adds 0.22 eV for its periodic images, with the electrons' permittivity of 8.1 to 8.7 that it gives in r²SCAN.", "Counted from the valence band's top, an energy tells as much of that top as of the atom's charge, and a spectrum that is counted from the Fermi level would lie higher.", "The energies are the calculation's own, with no measured line to set their scale. In the supercell, the DFT code's search for a lower state of the electrons was off. Satellites, vibrations and surfaces are left out.", "The remaining notes are on the crystal's structure and ground state.", "The gap in r²SCAN is typically 20 to 30% too narrow, by our tests."], "values": {"binding_energy_from_the_valence_band_top_eV": 482.34, "counted_from": "the valence band's top"}, "structure": {"cell": {"a": 5.827, "c": 11.085}, "sites": [["Mg", "2a", 0, 0, 0], ["Mg", "2c", 0, 0.5, 0.25], ["Sn", "2b", 0, 0, 0.5], ["Ge", "2d", 0, 0.5, 0.75], ["P", "8g", 0.2329, 0.2652, 0.6309]], "relaxed_in": "r²SCAN", "starting_structure": "a calculated one from the Open Quantum Materials Database"}, "ground_state": {"method": "r²SCAN", "program": "dft", "energy_above_hull_meV_per_atom": 7, "magnetic_order": "none"}, "notes_on_the_results": {"notes": ["The same calculation in plain r²SCAN gives 485.04 eV. Part of that difference is the core's own, and alike in all of the element's crystals."]}, "run_times": {"this_property": ["HSE06 single point (8 atoms, 72 k-points): 17 s on 16 vCPUs (AMD EPYC).", "r²SCAN DFPT permittivity and Born charges with their ground state (8 atoms, 5×5×5 k-mesh, further k-points of its own for the field's response): 25 s on 16 vCPUs (AMD EPYC).", "pydefect, image-charge correction: 2 s on 4 vCPUs (AMD EPYC).", "HSE06 ΔSCF core-level binding energy from a ground state and a spin-polarised core-hole run (64 atoms, 9 k-points): 18 min on 32 vCPUs (AMD EPYC).", "r²SCAN single point (8 atoms, 72 k-points): 7 s on 4 vCPUs (AMD EPYC).", "r²SCAN ΔSCF core-level binding energy from a ground state and a spin-polarised core-hole run (64 atoms, 9 k-points): 1.8 min on 16 vCPUs (AMD EPYC).", "Together these used 10 vCPU-hours."]}}